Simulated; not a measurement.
{"formula": "KAm2Cl8", "space_group": "P-1", "property": "magnetic ground state among collinear orders", "method": {"name": "r²SCAN+rVV10", "program": "dft", "known_error": "On compounds of Ce, Yb and the actinides in our tests, it told rightly whether a magnet has a net moment or is an antiferromagnet in 29 of 41, and gave moments to 30 of 43 that have no magnetic order."}, "notes": ["The moments are spins alone, and a site's is that within a sphere whose radius is about 0.4 of its atom's shortest bond.", "A label such as Cl2 counts that element's sites, in the structure's order.", "The values with spin–orbit coupling rest on a further run, with no atom moved and the spins started along c. All the others leave it out.", "The polarisation is averaged over about 0.1 eV.", "Nearly all the compounds of Am from which the hull is built are copies of like elements' compounds, so a missing competing phase is likelier than usual.", "A partly filled 5f shell has several states in r²SCAN, and a calculation can end in one that is up to 0.1 eV per atom above the lowest, with another gap and another ranking of the magnetic orders. An order of the 5f electrons can distort a crystal far more here than it really does: in our tests it strained a cubic one by 3.5%. In our tests against measurement, r²SCAN bound trivalent americium too weakly, by about 0.8 eV for each Am atom, and tetravalent by 0.4. So it can make americium divalent where it really isn't.", "The moments on americium are the spins alone, without the orbital moment, which opposes the spin and is usually as large or larger. The real moments on americium, and their order, may be quite different, or they may vanish.", "r²SCAN+rVV10 can give a metal moments that are too large, or that the real one lacks, and can choose the wrong order."], "caution": "Some of these results are doubtful; see the notes after them.", "structure": {"cell": {"a": 6.556, "b": 6.661, "c": 7.884, "alpha": 74.04, "beta": 81.67, "gamma": 78.5}, "sites": [["K", "1a", 0, 0, 0], ["Am", "2i", 0.3014, 0.3234, 0.4428], ["Cl", "2i", 0.0857, 0.7373, 0.3903], ["Cl", "2i", 0.1561, 0.3198, 0.1605], ["Cl", "2i", 0.3652, 0.9381, 0.6925], ["Cl", "2i", 0.404, 0.425, 0.7217]], "relaxed_in": "r²SCAN+rVV10", "starting_structure": "a guess, made by putting other elements into another crystal's structure, with its cell estimated from like compounds, by learned potentials and a fit to DFT's volumes"}, "values": {"magnetic_order": "ferromagnetic", "kind_of_order_is_decided_in_this_method": false, "net_moment_μB_per_formula_unit": 11.0, "magnetisation_T": 0.4, "site_moments_μB": {"Am": 5.39, "Cl2": -0.09, "Cl4": -0.09, "Cl3": -0.04, "Cl1": -0.05}, "spin_polarisation_at_fermi_level_percent": 100, "whole_band_gap_of_the_insulating_spin_eV": 3.48, "with_spin_orbit": {"sizes_of_spin_moments_μB": {"Am": 5.18}, "net_spin_moment_μB_per_formula_unit": 10.7}, "without_it_on_the_same_k_points": {"sizes_of_spin_moments_μB": {"Am": 5.39}, "net_spin_moment_μB_per_formula_unit": 11.0}, "list_of_orders_from_another_structure_or_filling": [{"order": "spins opposed in none of the Am–Am pairs at 4.29 Å, half at 4.45 Å, none at 6.14 Å and none at 7.03 Å", "energy_meV_per_magnetic_atom": -2.3}, {"order": "spins opposed in none of the Am–Am pairs at 4.29 Å, half at 4.45 Å, all at 6.14 Å and none at 7.03 Å", "energy_meV_per_magnetic_atom": -1.8}, {"order": "spins opposed in none of the Am–Am pairs at 4.29 Å, half at 4.45 Å, all at 6.14 Å and all at 7.03 Å", "energy_meV_per_magnetic_atom": -1.4}, {"order": "parallel spins", "energy_meV_per_magnetic_atom": 0}, {"order": "spins opposed in all of the Am–Am pairs at 4.29 Å, half at 4.45 Å, none at 6.14 Å and all at 7.03 Å", "energy_meV_per_magnetic_atom": 2.4}]}, "ground_state": {"method": "r²SCAN+rVV10", "program": "dft", "energy_above_hull_meV_per_atom": 51}, "notes_on_the_results": {"notes": ["By their coarse meshes of k-points, the list's energies can be several meV off.", "The runs in the list of orders had another structure, spin state or filling of the orbitals than the ground state, so their energies don't measure the coupling of its spins.", "The crystal's relaxation began in space group C2/m with 11 atoms in the primitive cell, and didn't keep that symmetry.", "Another structure of this formula, one built by analogy with a form of KCe₂Cl₈, in space group C2/m, lies 28 meV per atom below the crystal.", "The magnetic order is undecided, since the lowest states are too close to rank with confidence. One of them has opposed spins and no net moment, and the values are for another.", "This is the lowest state found from 18 collinear starts. The list's distances and energies, per Am, are from rougher runs with fewer k-points, on the structure to which parallel spins first relaxed. With the two compared states relaxed and with the full k-points, the best other state (spins opposed in none of the pairs at 4.29 Å, half at 4.45 Å, all at 6.14 Å and none at 7.03 Å) lies 2.3 meV per Am higher. The list leaves out further states, from +0.9 up.", "Parallel spins gain 71 meV per Am by a distortion that changes the crystal's symmetry, to which an opposed order led, and the comparison allows for that. Much of that gain may come from another filling of the f orbitals, and not from the atoms' moves.", "It is a half-metal, with its gap in the minority spin. r²SCAN puts the filled 5f levels of americium too high and the empty ones too low, which can close a gap, and then makes its magnetic order and spin polarisation unreliable. Such salts are usually insulators, so the real crystal may well have a gap.", "Spin–orbit coupling takes the ground state's density of states at the Fermi level from 0.21 to 0.33 per eV per atom."]}}